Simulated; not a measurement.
{"formula": "Cs2AgScBr6", "space_group": "Fm-3m", "property": "spin–orbit splittings at the band edges", "method": {"name": "r²SCAN with spin–orbit coupling", "program": "dft", "known_error": "In our tests on 11 semiconductors with no atom heavier than tellurium, r²SCAN's split-off energies were typically 5% under the measured ones (in Carrier and Wei, arXiv:cond-mat/0403409), while its gaps are usually too narrow, and its spin splittings have had only one test against measurement (Sakano et al., arXiv:1205.3005)."}, "notes": ["The bands, and so the gap, were made self-consistent with spin–orbit coupling, with no atom moved.", "The crystal has an inversion, which with time reversal keeps every level twofold, so no band's spins are split.", "The remaining notes are on the crystal's structure and ground state.", "r²SCAN+rVV10 puts Cu's and Ag's filled d levels too high, so such a compound's gap is typically 1 to 2 eV too narrow, and can close."], "values": {"r²SCAN_gap_without_the_coupling_eV": 3.19, "r²SCAN_gap_with_the_coupling_eV": 3.11, "valence_top_at": "L", "conduction_bottom_at": "X", "valence_spin_splitting_meV": 0, "valence_spin_splitting_coefficient_α_eV_Å": 0, "conduction_spin_splitting_meV": 0, "conduction_spin_splitting_coefficient_α_eV_Å": 0}, "structure": {"cell": {"a": 10.91}, "sites": [["Cs", "8c", 0.25, 0.25, 0.25], ["Ag", "4a", 0, 0, 0], ["Sc", "4b", 0.5, 0.5, 0.5], ["Br", "24e", 0.2578, 0, 0]], "relaxed_in": "r²SCAN+rVV10", "starting_structure": "a calculated one from the Materials Project"}, "ground_state": {"method": "r²SCAN+rVV10", "program": "dft", "energy_above_hull_meV_per_atom": 0, "magnetic_order": "none"}, "notes_on_the_results": {"notes": ["Without the coupling, neither edge is a threefold level that lies clear of the other bands, so no split-off energy is given."]}, "run_times": {"this_property": ["r²SCAN single point, 2 runs (10 atoms): 5 s (3×3×3 k-mesh) and 6 s (5×5×5 k-mesh) on 4 vCPUs (AMD EPYC).", "r²SCAN single point with band energies, 2 runs (10 atoms, 3×3×3 k-mesh): 6 s (bands at 7 k-points) and 7 s (bands at 22 k-points) on 4 vCPUs.", "r²SCAN+SOC single point with band energies (10 atoms, 3×3×3 k-mesh, with a search for the band edges over many further k-points): 4 s on 16 vCPUs (AMD EPYC).", "Together these used 2.7 vCPU-minutes."]}}